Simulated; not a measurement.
{"formula": "Bi", "space_group": "Im-3m", "property": "phonon spectrum", "method": {"name": "harmonic phonons by finite displacements in r²SCAN+rVV10", "program": "Our DFT code for the forces and phonopy 4.13 for the interpolation, with our own scripts for the force constants and sums", "known_error": "In our tests of r²SCAN, 11 of 136 crystals with a measured structure had an imaginary mode, and in 7 crystals whose lowest mode was at 20i to 73i cm⁻¹, VASP's lay within 9 cm⁻¹ of it."}, "notes": ["The force constants are from frozen waves at 8 distinct wavevectors, on a superlattice that is at least 13 Å across.", "The electrons are smeared by 0.15 eV, which weakens any anomaly that comes from the Fermi surface.", "The zone's boundary is listed only where a wave doubles the cell.", "In a metal an imaginary mode can depend on the functional: in our test on a compound without moments, one of about 70i cm⁻¹ in r²SCAN was a real 75 in PBEsol.", "The k-points can move a metal's low modes far: in our tests a denser mesh raised one by half in one metal, and made a large imaginary one real in another.", "The dispersion's lines are in the reciprocal axes of the conventional cell, and run from Γ up to the wave that doubles the primitive cell. A point with * is interpolated, which is least sure for the lowest branches, and can make a real mode imaginary.", "A negative frequency is an imaginary one.", "The vibrations are calculated without spin–orbit coupling, which can shift them with such heavy atoms."], "caution": "Some of these results are doubtful; see the notes after them.", "values": {"has_imaginary_modes": true, "most_imaginary_frequency_cm-1": -45, "most_imaginary_at": "N", "highest_frequency_cm-1": 72, "frequencies_at_zone_boundary_cm-1": {"N": [-45, 17, 57], "H": [27, 27, 27]}, "dispersion_cm-1": {"(ζ, 0, 0)": {"ζ = 0": [0, 0, 0], "ζ = 1/4*": [29, 29, 52], "ζ = 1/2": [32, 32, 71], "ζ = 3/4*": [13, 13, 40], "ζ = 1": [27, 27, 27]}, "(ζ, ζ, 0)": {"ζ = 0": [0, 0, 0], "ζ = 1/8*": [8, 22, 41], "ζ = 1/4": [18, 29, 65], "ζ = 3/8*": [-26, 20, 64], "ζ = 1/2": [-45, 17, 57]}, "(ζ, ζ, ζ)": {"ζ = 0": [0, 0, 0], "ζ = 1/4*": [44, 44, 59], "ζ = 1/2": [69, 69, 69], "ζ = 3/4*": [-22, 35, 35], "ζ = 1": [27, 27, 27]}}, "density_of_states": {"bin_width_cm-1": 5, "percent_of_modes": [1, 2, 4, 5, 8, 9, 9, 7, 6, 5, 6, 8, 12, 6, 0], "percent_imaginary": 13.9}, "mean_frequency_cm-1": null, "zero_point_energy_meV_per_atom": null, "vibrational_entropy_J_per_K_mol_atoms": null, "isochoric_heat_capacity_J_per_K_mol_atoms": null}, "structure": {"cell": {"a": 3.939}, "sites": [["Bi", "2a", 0, 0, 0]], "relaxed_in": "r²SCAN+rVV10", "starting_structure": "a calculated one from the Materials Project"}, "ground_state": {"method": "r²SCAN+rVV10", "program": "our DFT code", "energy_above_hull_meV_per_atom": 187, "magnetic_order": "none"}, "notes_on_the_results": {"notes": ["The imaginary modes weren't calculated again with more k-points, although too few can make one where the bands are steep.", "There are imaginary modes at 2 of the 8 wavevectors that were calculated. The lowest calculated mode is 45i cm⁻¹ at N. It moves the atoms mostly across the wavevector. So the crystal, as calculated, would distort at 0 K, unless zero-point motion prevents it. Heat can make such a structure stable, which harmonic phonons can't show.", "The sums over the modes don't count as values, since they need every mode to be real. With every imaginary mode, which is 13.9% of all, taken as a real one of the same size, the sums over the zone give a mean frequency of 38 cm⁻¹, a zero-point energy of 7.1 meV per atom, and at 298 K an entropy of 70.5 and a heat capacity of 24.9 J/(K·mol of atoms).", "The remaining notes are on the crystal's structure and ground state.", "Another structure of this formula, a measured one (COD 9009658) in space group R-3m, lies 187 meV per atom below the crystal."]}, "run_times": {"this_property": ["Our DFT code, r²SCAN+rVV10 single point, 4 runs: from 5 s (1 atom, 6,912 k-points) to 17 s (2 atoms, 3,456 k-points) on 4 vCPUs (AMD EPYC), summing to 35 s.", "Our DFT code, r²SCAN+rVV10 single point, 7 runs: from 13 s (2 atoms, 3,456 k-points) to 41 s (4 atoms, 1,728 k-points) on 16 vCPUs (AMD EPYC), summing to 3.0 min.", "phonopy, phonon spectrum and thermal properties from given force constants (1 atom): 2 s on 4 vCPUs (AMD EPYC).", "phonopy, phonon density of states from given force constants (1 atom): 2 s on 4 vCPUs (AMD EPYC).", "phonopy, phonon dispersion from given force constants (1 atom): 1 s on 4 vCPUs (AMD EPYC).", "Together these used 51 vCPU-minutes."]}}